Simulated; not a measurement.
{"series": "Al(CH3CH(CH2)CH3)2(N(CH3)2)* → Al(CH3CH(CH2)CH3)2* + N(CH3)2* (CH3CH(CH2)CH3 is isobutyl, C4H9), on the clean faces of conductors", "what_changes": "the face", "about": "These values are gathered from the members' own records, and the series may have further members that aren't given here. A pair of members is compared in the methods that have both. The methods disagree on it if two put it in opposite orders, each by more than any stated margin, and it's otherwise too close to tell if one is within that margin. Signs are counted likewise. A percentage is null where the mean size is within the margin. Agreement between methods doesn't show that they're right.", "quantities": [{"quantity": "the reaction's energy, in eV", "methods_and_checks": ["Plane-wave PAW DFT. rev-vdW-DF2 made the structures and vibrations, from starts that learned potentials proposed, and r²SCAN+rVV10, optB88-vdW and RPBE are single points on those structures. optB88-vdW is close kin to rev-vdW-DF2, so their agreement shows little, and RPBE has no dispersion, so it binds large fragments too weakly. A star marks what is adsorbed. Each fragment is alone in its cell on a clean face, where a film that grows is crowded and rough. Energies are electronic, with no zero-point energy unless they say so. Against 9 binding energies of H, O and small molecules on Ru, Rh and Ir, derived from measurements, the mean absolute error was 0.33 eV (29% of the mean size) in rev-vdW-DF2, 0.49 (43%) in r²SCAN+rVV10, 0.33 (29%) in optB88-vdW and 0.29 (25%) in RPBE. In rev-vdW-DF2, all of them were too strong. RPBE's error is mostly that of NH₃ and two alkanes, which it binds too weakly or not at all. In rev-vdW-DF2, 7 differences between them of over 0.2 eV (0.61 on average) were 25% off, and 100% had the right sign. So rev-vdW-DF2 missed our pass mark (0.2 eV and 25%, with differences under 50% off and 85% right in sign). Trends between faces are barely tested. No measured case had a halogen, a precursor or a large ligand, or was on Mo or a compound. In all 26 whole reactions that were checked against tabulated enthalpies (of metal halides, carbonyls and RuO₄), all four methods put the way from the gaseous precursor to the film too far uphill, by a mean 1.6 to 1.9 eV a molecule (47% to 57% of the mean size). Their spread doesn't show this error, and how it's shared among the steps is unknown."], "members": [{"member": "Al₃Sc(111)", "rev-vdW-DF2": 0.15, "r²SCAN+rVV10": 0.13, "optB88-vdW": 0.19, "RPBE": -0.11}, {"member": "Al₃Ta(110)", "rev-vdW-DF2": 0.22, "r²SCAN+rVV10": 0.32, "optB88-vdW": 0.23, "RPBE": -0.04}, {"member": "Al₃Ti(110)", "rev-vdW-DF2": -0.04, "r²SCAN+rVV10": -0.06, "optB88-vdW": 0.01, "RPBE": -0.27}, {"member": "D0₂₃-ZrAl₃(110)", "rev-vdW-DF2": -0.37, "r²SCAN+rVV10": -0.41, "optB88-vdW": -0.25, "RPBE": -0.44}, {"member": "γ-TiAl(110)", "rev-vdW-DF2": 0.02, "r²SCAN+rVV10": 0.02, "optB88-vdW": 0.1, "RPBE": -0.02}]}, {"quantity": "the barrier, as the rise from the reactants to the highest of them, the top and the products, in eV"}]}